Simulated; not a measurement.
{"formula": "DyMo6S8", "space_group": "R-3", "property": "plasma frequency and Fermi velocity", "method": {"name": "r²SCAN", "program": "Our DFT code and BoltzTraP2 26.3.1", "known_error": "In our tests on 28 metals, its plasma frequencies missed the measured ones by 13% in the median and were mostly too high, most of all in the magnets Fe and FeSn, at 1.7 and 2.6 times the measured."}, "notes": ["BoltzTraP2 interpolated the bands from 342 irreducible k-points. The sums over the Fermi surface are at 300 K, without spin–orbit coupling. The plasma frequency is Drude's, unscreened. All electrons are taken to have one mean free path λ, which isn't calculated. Correlations that make electrons heavier are left out.", "The remaining notes are on the crystal's structure and ground state.", "Dy is calculated as trivalent, with its 4f electrons held in the core, so their moment and levels are left out. Its PAW file is pslibrary's, regenerated with an added f projector that was set by agreement with VASP."], "values": {"plasma_frequency_eV": 1.49, "rms_fermi_velocity_1e5_m_per_s": 2.06, "resistivity_times_mean_free_path_1e-16_ohm_m2": 47.0, "lowest_plasma_frequency_eV": 1.04, "highest_plasma_frequency_eV": 2.11, "resistivity_times_mean_free_path_along_best_axis_1e-16_ohm_m2": 23.0, "resistivity_times_mean_free_path_along_worst_axis_1e-16_ohm_m2": 98.1}, "structure": {"cell": {"a": 9.125, "c": 11.322}, "sites": [["Dy", "3a", 0, 0, 0], ["Mo", "18f", 0.0179, 0.1757, 0.4024], ["S", "6c", 0, 0, 0.2383], ["S", "18f", 0.0022, 0.6221, 0.7489]], "relaxed_in": "r²SCAN", "starting_structure": "a calculated one from the Materials Project"}, "ground_state": {"method": "r²SCAN", "program": "our DFT code", "energy_above_hull_meV_per_atom": 0, "magnetic_order_without_4f_moments": "none"}, "notes_on_the_results": {"notes": ["The plasma frequency is 1.04 eV in the ab plane and 2.11 along c, with a root mean square of 1.49. On their own k-mesh, these sums have 0.36 states per eV and atom at the Fermi level.", "The resistivity times λ is 98.1 × 10⁻¹⁶ Ω m² in the ab plane and 23.0 along c, with a harmonic mean of 47.0.", "The remaining notes are on the crystal's structure and ground state.", "The ground state's Fermi level lies about 0.2 eV below a gap of about 1.1 eV, with 1 hole between them for every 15 atoms."]}, "run_times": {"this_property": ["Our DFT code, r²SCAN single point with band energies, 5 runs (15 atoms, 196 k-points): from 9 s (bands at 46 k-points) to 25 s (bands at 342 k-points) on 16 vCPUs (AMD EPYC), summing to 97 s.", "BoltzTraP2, band interpolation and Boltzmann transport, 3 runs (15 atoms, 4 bands): from 3 s (46 irreducible k-points) to 4 s (148 irreducible k-points) on 4 vCPUs (AMD EPYC), summing to 10 s.", "Together these used 27 vCPU-minutes."]}}